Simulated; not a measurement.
{"formula": "MnGeO4", "space_group": "Cmmm", "property": "magnetic ground state among collinear orders", "method": {"name": "r²SCAN+U (U = 1.7 eV on Mn)", "program": "dft", "known_error": "On oxides and halides with a U in our tests, it told rightly whether a magnet has a net moment or is an antiferromagnet in 158 of 184, missed measured ordered moments by 0.3 μB on average, and gave an order to 10 of 11 that really have none. Its competing phases and elements may have used one too. Put on one zero, their energies agreed within 0.13 meV per atom in nine of ten, but about one magnetic run in fifty ended in another state."}, "notes": ["The moments are spins alone, and a site's is that within a sphere whose radius is about 0.4 of its atom's shortest bond.", "In our tests on oxides, the gap in r²SCAN with a U missed measured ones by 0.5 eV on average, and was about as often too wide as too narrow."], "caution": "Some of these results are doubtful; see the notes after them.", "structure": {"cell": {"a": 6.216, "b": 6.245, "c": 2.875}, "sites": [["Mn", "2a", 0, 0, 0], ["Ge", "2c", 0.5, 0, 0.5], ["O", "4g", 0.3064, 0, 0], ["O", "4j", 0, 0.1948, 0.5]], "relaxed_in": "r²SCAN+U (U = 1.7 eV on Mn)", "starting_structure": "a guess, made by putting other elements into another crystal's structure, and relaxing or resizing it with learned potentials"}, "values": {"magnetic_order": "antiferromagnetic", "kind_of_order_is_decided_in_this_method": true, "net_moment_μB_per_formula_unit": 0.0, "site_moments_μB": {"Mn": [2.57, -2.57]}, "list_of_orders": [{"order": "the ground state's order (spins opposed in none of the Mn–Mn pairs at 2.88 Å and all at 4.41 Å)", "energy_meV_per_magnetic_atom": -7.1}, {"order": "spins opposed in none of the Mn–Mn pairs at 2.88 Å and half at 4.41 Å", "energy_meV_per_magnetic_atom": -6.2}, {"order": "spins opposed in half of the Mn–Mn pairs at 2.88 Å and all at 4.41 Å", "energy_meV_per_magnetic_atom": -4.2}, {"order": "spins opposed in half of the Mn–Mn pairs at 2.88 Å and none at 4.41 Å", "energy_meV_per_magnetic_atom": -2.4}, {"order": "parallel spins", "energy_meV_per_magnetic_atom": 0}, {"order": "spins opposed in all of the Mn–Mn pairs at 2.88 Å and none at 4.41 Å", "energy_meV_per_magnetic_atom": 0.3}]}, "ground_state": {"method": "r²SCAN+U", "program": "dft", "energy_above_hull_meV_per_atom": 0}, "notes_on_the_results": {"notes": ["By their coarse meshes of k-points, the list's energies can be several meV off.", "Spins are parallel out to 2.88 Å, and opposed in all of the Mn–Mn pairs at 4.41 Å and in all at 5.26 Å. The spins form alternating (010) layers, 3.1 Å apart.", "This is the lowest state found from nine collinear starts. The list's distances and energies, per Mn, are from rougher runs with fewer k-points, on the structure relaxed from parallel spins. With the full k-points, and relaxed only where that promised a gain, this state lies 7.1 meV per Mn below parallel spins. Relaxing this order promised next to no gain, so its structure is the one to which the parallel start relaxed. The list leaves out further states, from +0.4 up."]}}